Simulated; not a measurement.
{"formula": "LiTl2SnI5", "space_group": "Cmc2_1", "property": "Mössbauer parameters", "of": {"nucleus": "119Sn"}, "method": {"name": "r²SCAN+rVV10", "program": "dft", "known_error": "In our tests its isomer shifts missed 27 measured ones by 0.12 mm/s on average, and its splittings were typically a quarter off, and too large for tin(II)."}, "notes": ["The parameters are for atoms at rest. Velocities are for the γ ray of 23.87 keV. The splitting has the sign of eQVzz, for the excited level's tabulated quadrupole moment Q of −132 mb (Stone, IAEA, INDC(NDS)-0833, 2021).", "The isomer shift is against CaSnO₃ or SnO₂, from the density at the nucleus by a straight line that is fitted to the measured shifts of 27 sites. How well it ranks similar crystals hasn't been tested.", "Spin–orbit coupling is left out, which can move the gradients at and beside Tl, Sn and I. In our tests it moved some heavy elements' by next to nothing, and Bi's in Bi₂Se₃ by over half.", "The remaining notes are on the crystal's structure and ground state.", "Without spin–orbit coupling, the gap in r²SCAN+rVV10 of a halide of Tl or Pb is typically about 10% too narrow.", "With spin–orbit coupling a gap in r²SCAN+rVV10 is usually too narrow, so it needn't be nearer the real one than the gap without."], "caution": "The crystal's structure or ground state is in some doubt; see the notes after the results.", "values": {"sites": {"Sn": {"isomer_shift_mm_per_s": 4.03, "quadrupole_splitting_mm_per_s": 0.24, "Vzz_1e21_V_per_m2": -2.85, "asymmetry": 0.45, "Vzz_axis": "along b (towards a neighbouring I)"}}}, "structure": {"cell": {"a": 4.618, "b": 20.009, "c": 14.44}, "sites": [["Li", "4a", 0, 0.0537, 0], ["Tl", "4a", 0, 0.3745, 0.1085], ["Tl", "4a", 0, 0.3942, 0.7473], ["Sn", "4a", 0, 0.297, 0.4108], ["I", "4a", 0, 0.0072, 0.6647], ["I", "4a", 0, 0.1416, 0.4246], ["I", "4a", 0, 0.1895, 0.0658], ["I", "4a", 0, 0.2103, 0.7619], ["I", "4a", 0, 0.458, 0.4008]], "relaxed_in": "r²SCAN+rVV10", "starting_structure": "a calculated one from the Alexandria database"}, "ground_state": {"method": "r²SCAN+rVV10", "program": "dft", "energy_above_hull_meV_per_atom": 2, "magnetic_order": "none"}, "notes_on_the_results": {"notes": ["By Löwdin's projections, Sn's valence shell holds 1.97 s and 1.67 p electrons, of which the p orbital along the axis of Vzz holds 0.58 electrons, and the two across it 0.55 each on average. These counts move charge from anions to cations, so they compare only between sites with like neighbours, and to about 0.03 electron. In our tests an imbalance of under 0.2 electron followed the gradient poorly. In a few test crystals an s electron was worth about +3.6 mm/s of shift, and a p electron −0.4.", "The remaining notes are on the crystal's structure and ground state.", "The crystal's relaxation moved far from the starting structure."]}, "run_times": {"this_property": ["r²SCAN+rVV10 single point with electric field gradients (18 atoms, 81 k-points): 29 s on 16 vCPUs (Intel Xeon).", "r²SCAN+rVV10 single point (18 atoms, 81 k-points): 49 s on 16 vCPUs (Intel Xeon).", "Together these used 21 vCPU-minutes."]}}